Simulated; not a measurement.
{"formula": "C14H20CuN4O12Zn", "space_group": "P-1", "property": "effective masses", "method": {"name": "r²SCAN+rVV10 without spin–orbit coupling or phonons, as the bare bands' conductivity masses, averaged over each edge's carriers at 300 K", "program": "The DFT code and BoltzTraP2 26.3.1", "known_error": "We have no test on magnets or on bands as narrow as its electrons' and holes', whose masses depend strongly on the functional, and whose real carriers often hop as small polarons."}, "notes": ["A carrier's mass is the harmonic mean over directions.", "The distance to the next band is the least at one k-point, among the states within 0.1 eV of the edge.", "A density-of-states mass is that of one band with both spins which would hold as many carriers.", "The moments are held in their order, which a real crystal may have lost at 300 K. Another order, even of nearly the same energy, can halve or double a heavy mass.", "Values are capped at 50 mₑ. A heavier mass is only rough, and the interpolation's noise can make it far too light.", "Coordinates of k are in the reciprocal axes of the conventional cell.", "The remaining notes are on the crystal's structure and ground state.", "r²SCAN binds monovalent Cu in oxides too weakly against divalent Cu and the metal, by about 0.1 eV for each Cu atom in our test against measurement. So it makes Cu₂O unstable against CuO and Cu, though the real one is stable.", "Without a U, the gap in r²SCAN+rVV10 of a compound with moments on an open d shell can be several times too narrow.", "r²SCAN+rVV10 can choose the wrong magnetic order, or give one to a crystal that really has none."], "caution": "Some of these results are doubtful; see the notes after them.", "structure": {"cell": {"a": 7.045, "b": 8.315, "c": 9.229, "alpha": 102.93, "beta": 105.85, "gamma": 108.4}, "sites": [["N", "2i", -0.005, 0.7505, 0.9555], ["N", "2i", 0.3148, 0.1204, 0.0401], ["H", "2i", -0.0056, 0.7068, 0.8427], ["H", "2i", 0.1284, 0.7522, 0.0353], ["H", "2i", 0.179, 0.3493, 0.9107], ["H", "2i", 0.2464, 0.5116, 0.099], ["H", "2i", 0.2698, 0.3685, 0.4343], ["H", "2i", 0.3233, 0.5516, 0.4033], ["H", "2i", 0.3333, 0.0908, 0.933], ["H", "2i", 0.4067, 0.0742, 0.1118], ["H", "2i", 0.4235, 0.3481, 0.2401], ["H", "2i", 0.5342, 0.3913, 0.0966], ["Cu", "1a", 0, 0, 0], ["Zn", "1g", 0, 0.5, 0.5], ["C", "2i", 0.1054, 0.8215, 0.4388], ["C", "2i", 0.1515, 0.986, 0.3973], ["C", "2i", 0.2054, 0.3695, 0.0368], ["C", "2i", 0.2575, 0.8635, 0.5987], ["C", "2i", 0.3434, 0.1263, 0.5329], ["C", "2i", 0.3866, 0.3172, 0.112], ["C", "2i", 0.4074, 0.0522, 0.6596], ["O", "2i", 0.0403, 0.3326, 0.6401], ["O", "2i", 0.0504, 0.0098, 0.2772], ["O", "2i", 0.2018, 0.4443, 0.392], ["O", "2i", 0.2505, 0.7497, 0.6682], ["O", "2i", 0.43, 0.2842, 0.5379], ["O", "2i", 0.4454, 0.8664, 0.2065]], "relaxed_in": "r²SCAN+rVV10", "starting_structure": "a measured one from the Crystallography Open Database"}, "values": {"electron_mass_mₑ": 7.2, "electron_masses_by_direction_mₑ": {"along a": 3.0, "at 23° from b": 16, "at 14° from the normal to the ab plane": 38}, "electron_density_of_states_mass_mₑ": 9.3, "effective_density_of_conduction_states_at_300_K_per_cm3": 7.1e+20, "conduction_bottom_at": "near k = (−0.32, 0.06, 0.41)", "distance_to_the_next_conduction_band_of_its_spin_eV": 0.0, "distance_to_the_conduction_bottom_of_the_other_spin_eV": 0.0, "hole_mass_mₑ": "over 50", "hole_masses_by_direction_mₑ": {"at 14° from [1−10]": "over 50", "at 4° from [110]": "over 50", "at 2° from the normal to the ab plane": "over 50"}, "hole_density_of_states_mass_mₑ": 14, "effective_density_of_valence_states_at_300_K_per_cm3": 1.3e+21, "valence_top_at": "zone-boundary point k = (0.5, 0, 0)", "distance_to_the_next_valence_band_of_its_spin_eV": 0.7, "distance_to_the_valence_top_of_the_other_spin_eV": 0.51}, "ground_state": {"method": "r²SCAN+rVV10", "program": "dft", "energy_above_hull_meV_per_atom": 200, "magnetic_order": "ferromagnetic", "kind_of_order_is_decided_in_this_method": false}, "notes_on_the_results": {"notes": ["The valence band comes within 0.02 eV of its top at a point near k = (−0.32, 0.06, 0.41) too.", "Holes, whose edge lies at the zone-boundary point k = (0.5, 0, 0): 80 mₑ at 14° from [1−10], 140 at 4° from [110] and 1600 at 2° from the normal to the ab plane, with a harmonic mean of 150. Their band comes within 0.02 eV of that edge at a point near k = (−0.32, 0.06, 0.41), where the gap counts as direct. Their density-of-states mass, that of one band with both spins which would hold as many carriers as all their valleys do, is 14.1 mₑ. At the edge's own wavevector, the next band of its spin lies 0.70 eV lower. Among the states within 0.1 eV of the edge, that vertical distance is no smaller. The other spin's edge lies about 0.51 eV lower.", "HSE06 puts a band edge in another valley, so the masses may differ from these.", "HSE06 puts the valence top in the other spin, so the holes' masses may differ from these.", "The gap of these bands, 1.29 eV, is well under HSE06's, 2.62, but HSE06 can overstate the gaps of such compounds, so either may be the nearer.", "The remaining notes are on the crystal's structure and ground state.", "The magnetic order is undecided, since the lowest states are too close to rank with confidence. The spins lie 7.0 Å or more apart and hardly couple, so they would be paramagnetic at all but the lowest temperatures."]}, "run_times": {"this_property": ["r²SCAN+rVV10 single point with band energies, 6 runs (52 atoms, 96 k-points, spin-polarised): from 48 s (bands at 2 k-points) to 2.8 min (bands at 320 k-points) on 16 vCPUs (AMD EPYC), summing to 11 min.", "BoltzTraP2, band interpolation and Boltzmann transport (52 atoms, 7 bands, 574 irreducible k-points): 8 s on 4 vCPUs (AMD EPYC).", "Together these used 2.8 vCPU-hours."]}}